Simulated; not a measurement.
{"formula": "RbNiI3", "space_group": "P6_3/mmc", "property": "band gap", "method": {"name": "HSE06, without phonons or spin–orbit coupling, but for the values that name the coupling", "program": "dft", "known_error": "In our tests on 44 magnetic insulators of 3d metals, HSE06 missed the measured gap, mostly an edge of absorption, by 0.7 eV on average, and was usually too wide."}, "notes": ["Whether the gap is direct is judged in the zone of the magnetic cell, which is twice as large as the crystal's primitive cell and folds its bands.", "Excitations within a partly filled d shell can absorb light far below this gap.", "That is with the moments along c, and is only an estimate, since a magnet's band edges may be other states in the two methods.", "The remaining notes are on the crystal's structure and ground state.", "r²SCAN+U+rVV10 can choose the wrong magnetic order, or give one to a crystal that really has none."], "caution": "The crystal's structure or ground state is in some doubt; see the notes after the results.", "values": {"band_gap_eV": 2.53, "gap_type": "direct", "least_direct_gap_eV": 2.53, "band_gap_with_spin_orbit_eV": 2.42, "sizes_of_the_largest_moments_within_atomic_spheres_μB": {"Ni": 1.55}}, "structure": {"cell": {"a": 7.868, "c": 6.669}, "sites": [["Rb", "2c", "1/3", "2/3", 0.25], ["Ni", "2a", 0, 0, 0], ["I", "6h", 0.8379, 0.6758, 0.25]], "relaxed_in": "r²SCAN+U+rVV10 (U = 2.4 eV on Ni)", "starting_structure": "a guess, made by putting other elements into another crystal's structure, and relaxing or resizing it with learned potentials"}, "ground_state": {"method": "r²SCAN+U+rVV10", "program": "dft", "energy_above_hull_meV_per_atom": 26, "band_gap_eV": 1.74, "band_gap_with_spin_orbit_eV": 1.64, "magnetic_order": "antiferromagnetic"}, "notes_on_the_results": {"notes": ["The gap with spin–orbit coupling is HSE06's, less the 0.11 eV that the coupling takes from the gap in r²SCAN+U+rVV10 on this structure.", "The remaining notes are on the crystal's structure and ground state.", "The ground state's band edges weren't searched for again with spin–orbit coupling, so its gap with that may be too wide."]}, "run_times": {"this_property": ["HSE06 single point with band energies (20 atoms, 12 k-points, bands at 7 k-points, spin-polarised): 49 s on 32 vCPUs (AMD EPYC)."]}}